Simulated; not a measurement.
{"formula": "YCo2B2", "space_group": "I4/mmm", "property": "electron–phonon coupling and superconductivity", "method": {"name": "Harmonic phonons and their coupling to the electrons by linear response in r²SCAN, without spin–orbit coupling, and then the isotropic Eliashberg equations, with an assumed μ* of 0.13, the conventional value (arXiv:cond-mat/9604124), which we take at the phonons' root mean square energy", "program": "dft", "known_error": "In our tests on 39 superconductors it gave 0.3 to 5.5 times the measured transition temperature, and typically 1.3 times, on 20 its λ was typically 1.5 times the value inferred from experiment, and a few metals that hardly superconduct, or don't, got transitions of up to 12 K."}, "notes": ["The mesh of phonons stands for a supercell 14 Å wide. The electrons' smearing of 0.4 eV, with which the phonons were calculated, can hide a weak charge-density wave. For the sums over the Fermi surface, the phonons and their coupling were interpolated onto a much denser mesh.", "A transition temperature of zero means that none was found down to 0.1 K."], "caution": "Some of these results are doubtful; see the notes after them.", "values": {"electron_phonon_coupling_lambda": 0.23, "lambda_by_the_element_that_moves": {"Y": 0.07, "Co": 0.08, "B": 0.08}, "three_lowest_branches_share_of_lambda_percent": 28, "most_strongly_coupled_share_of_the_zone_that_gives_half_of_lambda_percent": 43, "superconducting_temperature_K": 0.0, "superconducting_temperature_at_other_mu_star_K": {"0.10": 0, "0.16": 0}, "superconducting_temperature_anisotropic_K": 0.0, "sommerfeld_coefficient_with_phonon_enhancement_mJ_per_K2_per_mol_of_formula_units": 4.2, "states_of_both_spins_at_fermi_level_per_eV_per_atom": 0.29, "plasma_energy_eV": 4.3, "root_mean_square_fermi_speed_1e6_m_per_s": 0.54, "coupling_weighted_logarithmic_mean_phonon_energy_meV": 33, "coupling_weighted_root_mean_square_phonon_energy_meV": 43, "lambda_times_mean_square_phonon_energy_meV2": 420, "phonon_energy_below_which_half_of_lambda_lies_meV": 31, "highest_phonon_energy_meV": 79}, "structure": {"cell": {"a": 3.531, "c": 9.425}, "sites": [["Y", "2a", 0, 0, 0], ["Co", "4d", 0, 0.5, 0.25], ["B", "4e", 0, 0, 0.3451]], "relaxed_in": "r²SCAN", "starting_structure": "a calculated one from the Materials Project"}, "ground_state": {"method": "r²SCAN", "program": "dft", "energy_above_hull_meV_per_atom": 0, "magnetic_order": "none"}, "notes_on_the_results": {"notes": ["With an eighth of the points on the mesh for the Fermi surface, λ comes out 2% higher. The full mesh's density of states is within 3% of the converged one. The phonons' own mesh wasn't refined. At q = (0.5, 0, 0.5) in the reciprocal axes of the cell that is given, where a distortion would double the primitive cell, the phonons are merely interpolated, so an instability there could be missed.", "The remaining notes are on the crystal's structure and ground state.", "Learned potentials relaxed some other structures of this formula and put them higher, and DFT didn't calculate them, so one may still be lower."]}, "run_times": {"this_property": ["r²SCAN single point, 2 runs (5 atoms): 4 s (147 k-points) and 8 s (1,600 k-points) on 4 vCPUs (AMD EPYC).", "r²SCAN relaxation (5 atoms, 800 k-points, 4 steps): 11 s on 4 vCPUs (AMD EPYC).", "r²SCAN DFPT electron–phonon coupling with its ground state, Boltzmann resistivity and Eliashberg equations (5 atoms, 256 k-points, 32-point q-mesh, 6,912-point fine k- and q-mesh): 62 min on 16 vCPUs (AMD EPYC).", "Together these used 16 vCPU-hours."]}}